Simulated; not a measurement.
{"formula": "LaPd2Al9", "space_group": "I4_1/amd", "property": "relaxed structure and formation energy", "method": {"name": "r²SCAN", "program": "dft", "known_error": "On alloys and other crystals with few anions or none in our tests, it missed measured formation enthalpies by 0.05 eV per atom and volumes by 1.5% on average. Its competing phases and elements may have used any of our builds. Put on one zero, their energies agreed within 0.13 meV per atom in nine of ten, but about one magnetic run in fifty ended in another state."}, "notes": ["A learned potential took the relaxation's first steps, and DFT finished it. No distortion of lower symmetry was looked for, except any that an order of spins or orbitals brings, so the crystal may be unstable against one.", "The hull is built from a list of measured and predicted phases of these elements, in the same method. Most of those were relaxed by a learned potential and then loosely by DFT, which in a few left the potential's cell as it was.", "In our tests the cohesive energies of 22 transition metals missed by 0.4 eV per atom on average, and a compound carries its elements' errors in proportion.", "The states at the Fermi level are averaged over about 0.1 eV.", "A label such as Al1 counts that element's sites, in the structure's order.", "The formation energy is relative to double hcp La, fcc Pd (ferromagnetic in r²SCAN, unlike the real metal; the moments lower that metal by about 10 meV per Pd atom) and fcc Al.", "Our list of phases has no other structure of this formula, so none was compared."], "structure": {"origin_choice": 2, "cell": {"a": 10.726, "c": 7.164}, "sites": [["La", "4a", 0, 0.75, 0.125], ["Pd", "8d", 0, 0, 0.5], ["Al", "4b", 0, 0.25, 0.375], ["Al", "32i", 0.1228, 0.0475, 0.1839]], "relaxed_in": "r²SCAN", "before_relaxation": {"source": "a calculated one from the Alexandria database", "space_group": "I4_1/amd", "origin_choice": 2, "cell": {"a": 10.762, "c": 7.261}, "sites": [["La", "4a", 0, 0.75, 0.125], ["Pd", "8d", 0, 0, 0.5], ["Al", "4b", 0, 0.25, 0.375], ["Al", "32i", 0.1226, 0.0476, 0.1822]]}}, "values": {"formation_energy_eV_per_atom": -0.499, "energy_above_hull_meV_per_atom": 41, "cohesive_energy_eV_per_atom": 4.2, "band_gap_eV": 0.0, "states_at_fermi_level_per_eV_per_atom": 0.37, "unenhanced_sommerfeld_coefficient_mJ_per_K2_per_mol_of_atoms": 0.86, "density_g_per_cm3": 4.79, "volume_Å3_per_atom": 17.17, "magnetic_order": "none", "dimensions_of_bonding": 3, "is_polar": false, "nearest_neighbours_Å": {"Pd–Al": 2.61, "La–Al": 3.37}, "neighbours": {"La": "18 Al (8 at 3.37, 8 at 3.48 and 2 at 3.58 Å)", "Pd": "10 Al (4 at 2.61, 4 at 2.67 and 2 at 2.83 Å)", "Al1": "4 Pd at 2.83 Å, 8 Al at 2.89 Å and 2 La at 3.58 Å", "Al2": "2 Pd at 2.61 and 2.67 Å, 8 Al at 2.63 to 2.99 Å and 2 La at 3.37 and 3.48 Å"}, "shortest_distances_of_other_pairs_Å": {"La–Pd": 3.8}, "lowest_mixture_of_other_formulas": [{"formula": "LaPd2Al8", "space_group": "C2/m", "share_of_atoms": 0.917, "formation_energy_eV_per_atom": -0.589, "structure_is_by_analogy": true}, {"formula": "Al", "share_of_atoms": 0.083}], "energy_above_that_mixture_meV_per_atom": 41}, "notes_on_the_results": {"notes": ["The relaxed crystal is itself among the listed phases, one from Alexandria.", "No moments survive from a start with parallel spins."]}, "run_times": {"relaxation_and_ground_state": ["The learned potential PET-MAD, first guess at the structure, which DFT may not use (24 atoms): 11 s on 4 vCPUs (AMD EPYC).", "r²SCAN single point, 2 runs (24 atoms): 16 s (96 k-points, light settings) and 20 s (32 k-points, spin-polarised) on 4 vCPUs (AMD EPYC).", "r²SCAN single point, 2 runs (24 atoms): 10 s (256 k-points) and 13 s (96 k-points, spin-polarised, light settings) on 16 vCPUs (AMD EPYC).", "r²SCAN relaxation, 2 runs (24 atoms): 14 s (96 k-points, 6 steps) and 15 s (256 k-points, 5 steps) on 16 vCPUs (AMD EPYC).", "r²SCAN single point with band energies (24 atoms, 108 k-points, bands at 72 k-points): 14 s on 16 vCPUs (AMD EPYC).", "Together these used 21 vCPU-minutes."]}}